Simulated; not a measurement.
{"formula": "La4Si2O7Se3", "space_group": "I4_1/amd", "property": "electronic permittivity and Born charges", "method": {"name": "HSE06 perturbation theory, with the ions held, on the structure from r²SCAN", "program": "dft", "known_error": "In our tests of HSE06 on 19 crystals without moments, the electronic permittivity was typically 2% from the measured one, and at worst 35% too low."}, "notes": ["Those differ slightly, which adds to the error of any difference between the runs, and can by itself fail a check.", "The indices and the reflectance, at normal incidence, hold well below the gap and above the vibrations, and the polarisability is by Clausius and Mossotti's relation. A single permittivity is a mean over directions, and the single index and the reflectance follow from the mean electronic permittivity. The principal indices are listed lowest first, and the birefringence is their spread.", "Tensors have x along a and y in the plane of a and b, and a Born tensor is that of the atom at its site's listed position, with a row for each direction of the field. An element's sites are numbered in the structure's order.", "The structure's stability wasn't tested in HSE06.", "The remaining notes are on the crystal's structure and ground state.", "The gap in r²SCAN is typically 20 to 30% too narrow, by our tests."], "caution": "Some of these results are doubtful; see the notes after them.", "values": {"electronic_permittivity": 4.92, "refractive_index": 2.22, "principal_refractive_indices": [2.204, 2.225, 2.225], "birefringence": 0.021, "reflectance_below_the_gap": 0.143, "electronic_polarisability_Å3_per_formula_unit": 37.8, "electronic_permittivity_tensor": [[4.95, 0, 0], [0, 4.95, 0], [0, 0, 4.86]], "born_charges_e": [{"site": "La1", "mean": 4.11, "tensor": [[4.1, 0.4, 0.27], [0.4, 4.1, -0.27], [0.27, -0.27, 4.12]]}, {"site": "La2", "mean": 4.19, "tensor": [[4.09, 0, 0], [0, 3.95, 0.17], [0, 0.11, 4.51]]}, {"site": "Si", "mean": 3.55, "tensor": [[4.07, 0, 0], [0, 3.42, -0.27], [0, -0.61, 3.15]]}, {"site": "O1", "mean": -2.08, "tensor": [[-1.79, 0, 0], [0, -2.99, 0], [0, 0, -1.46]]}, {"site": "O2", "mean": -2.45, "tensor": [[-2.51, 0, 0], [0, -2.07, 0.17], [0, 0.35, -2.75]]}, {"site": "O3", "mean": -2.39, "tensor": [[-2.81, -0.04, 0.24], [0.12, -1.98, 0.02], [0.2, 0.02, -2.38]]}, {"site": "Se1", "mean": -2.35, "tensor": [[-2.95, 0, 0], [0, -2.95, 0], [0, 0, -1.15]]}, {"site": "Se2", "mean": -2.47, "tensor": [[-3.21, 0, 0], [0, -3.21, 0], [0, 0, -0.98]]}, {"site": "Se3", "mean": -2.38, "tensor": [[-2.35, 0, 0], [0, -1.77, -0.39], [0, -0.32, -3.01]]}]}, "structure": {"origin_choice": 2, "cell": {"a": 12.307, "c": 14.75}, "sites": [["La", "16g", 0.1719, 0.4219, 0.875], ["La", "16h", 0, 0.0094, 0.3343], ["Si", "16h", 0, 0.1266, 0.0944], ["O", "8e", 0, 0.25, 0.1376], ["O", "16h", 0, 0.0274, 0.1698], ["O", "32i", 0.1155, 0.1098, 0.0421], ["Se", "4a", 0, 0.75, 0.125], ["Se", "4b", 0, 0.25, 0.375], ["Se", "16f", 0.3529, 0, 0]], "relaxed_in": "r²SCAN", "starting_structure": "a calculated one from the Materials Project"}, "ground_state": {"method": "r²SCAN", "program": "dft", "energy_above_hull_meV_per_atom": 0, "magnetic_order": "none"}, "notes_on_the_results": {"notes": ["The field's k-mesh was a little too coarse. So HSE06's response is corrected by two thirds of the change that r²SCAN shows from that mesh to a converged one, since HSE06's electronic permittivity changed by about that share in our tests. Uncorrected, the mean electronic permittivity is 4.86."]}, "run_times": {"this_property": ["HSE06 single point (64 atoms, 4 k-points): 69 s on 16 vCPUs (AMD EPYC).", "HSE06 DFPT permittivity and Born charges with their ground state (64 atoms, 4 k-points): 45 min on 32 vCPUs (AMD EPYC).", "r²SCAN DFPT permittivity and Born charges with their ground state (64 atoms, 4 k-points): 6.6 min on 16 vCPUs (AMD EPYC).", "r²SCAN DFPT permittivity and Born charges with their ground state (64 atoms, 16 k-points, further k-points of its own for the field's response): 5 s on one H100 GPU.", "Together these used 26 vCPU-hours and 5 s of an H100."]}}